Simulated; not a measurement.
{"formula": "C22H20N4O6", "space_group": "P-1", "property": "spin–orbit splittings at the band edges", "method": {"name": "r²SCAN with spin–orbit coupling", "program": "dft", "known_error": "In our tests on 11 semiconductors with no atom heavier than tellurium, r²SCAN's split-off energies were typically 5% under the measured ones (in Carrier and Wei, arXiv:cond-mat/0403409), while its gaps are usually too narrow, and its spin splittings have had only one test against measurement (Sakano et al., arXiv:1205.3005)."}, "notes": ["The bands, and so the gap, were made self-consistent with spin–orbit coupling, with no atom moved.", "The crystal has an inversion, which with time reversal keeps every level twofold, so no band's spins are split.", "Coordinates of k are in the reciprocal axes of the conventional cell.", "The remaining notes are on the crystal's structure and ground state.", "In a crystal of molecules, the gap in r²SCAN+rVV10 was typically 35 to 45% narrower than by G₀W₀ in our tests."], "values": {"r²SCAN_gap_without_the_coupling_eV": 2.53, "r²SCAN_gap_with_the_coupling_eV": 2.53, "valence_top_at": "near k = (0.27, 0.23, −0.33)", "conduction_bottom_at": "zone-boundary point k = (0.5, 0, 0)", "valence_spin_splitting_meV": 0, "valence_spin_splitting_coefficient_α_eV_Å": 0, "conduction_spin_splitting_meV": 0, "conduction_spin_splitting_coefficient_α_eV_Å": 0}, "structure": {"cell": {"a": 5.176, "b": 7.214, "c": 13.807, "alpha": 91.84, "beta": 81.13, "gamma": 74.37}, "sites": [["C", "2i", 0.0203, 0.4775, 0.0457], ["C", "2i", 0.0575, 0.4359, 0.1283], ["C", "2i", 0.0664, 0.8777, 0.2559], ["C", "2i", 0.0759, 0.8084, 0.3574], ["C", "2i", 0.0899, 0.3855, 0.2245], ["C", "2i", 0.0974, 0.6212, 0.6059], ["C", "2i", 0.1318, 0.5584, 0.6979], ["C", "2i", 0.3401, 0.2745, 0.2453], ["C", "2i", 0.3394, 0.8099, 0.1884], ["C", "2i", 0.3532, 0.2181, 0.3397], ["C", "2i", 0.469, 0.0444, 0.952], ["H", "2i", -0.0072, 0.0354, 0.2623], ["H", "2i", 0.0874, 0.172, 0.7751], ["H", "2i", 0.1475, 0.1796, 0.515], ["H", "2i", 0.1556, 0.9153, 0.0648], ["H", "2i", 0.2639, 0.5839, 0.5441], ["H", "2i", 0.3288, 0.4686, 0.7078], ["H", "2i", 0.4019, 0.6523, 0.1761], ["H", "2i", 0.4963, 0.8508, 0.2214], ["H", "2i", 0.4605, 0.8729, 0.6413], ["H", "2i", 0.5184, 0.2291, 0.1884], ["O", "2i", 0.1567, 0.1201, 0.5825], ["O", "2i", 0.2517, 0.0534, 0.9235], ["O", "2i", 0.2765, 0.6969, 0.3801], ["N", "2i", 0.1385, 0.2667, 0.4124], ["N", "2i", 0.3274, 0.8956, 0.0952]], "relaxed_in": "r²SCAN+rVV10", "starting_structure": "a measured one from the Crystallography Open Database"}, "ground_state": {"method": "r²SCAN+rVV10", "program": "dft", "energy_above_hull_meV_per_atom": 252, "magnetic_order": "none"}, "notes_on_the_results": {"notes": ["Without the coupling, neither edge is a threefold level that lies clear of the other bands, so no split-off energy is given.", "The remaining notes are on the crystal's structure and ground state.", "Its volume ends 9% smaller and its cell's b ends 7% shorter than in the measured structure from which it began. The calculation leaves out thermal and zero-point expansion."]}, "run_times": {"this_property": ["r²SCAN single point, 2 runs (52 atoms): 14 s (24 k-points) and 21 s (84 k-points) on 16 vCPUs (Intel Xeon).", "r²SCAN single point with band energies, 2 runs (52 atoms, 24 k-points): 10 s (bands at 22 k-points) and 21 s (bands at 70 k-points) on 16 vCPUs (Intel Xeon).", "r²SCAN+SOC single point with band energies (52 atoms, 24 k-points, with a search for the band edges over many further k-points): 31 s on 16 vCPUs (Intel Xeon).", "Together these used 26 vCPU-minutes."]}}